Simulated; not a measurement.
{"material": "amorphous Ge₁₇Te₈₃", "nominal_atomic_percent": {"Ge": 17.0, "Te": 83.0}, "how_its_cells_were_made": "A learned potential (a NEP) cooled 6 melts of about 100 atoms (starting temperature 1200 K) at 0.7 K/ps, under 0.3 GPa, and another, PET-MAD, annealed them. VASP, in r²SCAN+rVV10 without spin, then relaxed each glass's atoms and volume at 0 K. The melts were cooled under a load, which was chosen to bring six trial glasses near their measured densities. So fast a quench leaves more disorder than a real glass has, and the composition may really crystallise or unmix.", "cell": "Number 1 of 6. One cell's values scatter about the glass's.", "atoms_in_the_cell": {"Ge": 17, "Te": 83}, "structure": {"method": "A learned potential's quench, last relaxed in r²SCAN+rVV10 by our DFT code.", "cubic_cell_side_angstrom": 15.442, "positions_angstrom": {"Ge": [[9.97, 9.65, 13.86], [14.2, 9.15, 14.9], [7.48, 1.75, 4.4], [9.68, 10.06, 4.74], [2.55, 7.49, 0.1], [15.43, 5.42, 4.77], [0.99, 12.33, 14.43], [2.39, 0.39, 13.59], [7.88, 8.16, 1.5], [11.69, 10.26, 1.81], [3.64, 4.14, 5.2], [9.5, 7.87, 10.12], [6.54, 13.51, 3.53], [1.92, 6.29, 2.25], [5.35, 5.38, 1.34], [14.51, 1.7, 14.77], [12.82, 11.39, 7.89]], "Te": [[6.55, 11.12, 10.93], [15.37, 14.74, 7.04], [15.42, 13.82, 3.11], [7.54, 4.0, 1.27], [3.02, 13.64, 2.04], [14.6, 10.16, 1.85], [2.74, 6.2, 11.36], [0.63, 14.29, 12.47], [8.93, 13.83, 2.62], [11.24, 1.92, 11.77], [8.24, 14.57, 12.11], [11.09, 3.75, 4.1], [6.98, 4.32, 4.54], [1.01, 3.22, 5.63], [7.31, 0.64, 6.79], [12.02, 1.53, 7.36], [5.1, 1.93, 10.76], [13.8, 2.21, 10.76], [7.31, 4.96, 13.56], [11.74, 8.16, 15.22], [2.7, 10.03, 0.17], [13.95, 9.48, 9.34], [4.62, 10.56, 12.98], [9.91, 1.19, 3.46], [11.13, 0.54, 0.29], [13.01, 2.35, 1.36], [9.59, 6.33, 2.38], [13.18, 15.0, 13.96], [11.65, 12.42, 4.38], [7.42, 2.12, 12.93], [14.79, 3.61, 12.93], [5.16, 11.84, 2.03], [1.34, 1.13, 0.4], [3.21, 2.3, 8.53], [1.86, 14.94, 9.07], [13.29, 6.26, 5.99], [8.13, 8.22, 6.01], [4.24, 1.43, 6.0], [13.08, 14.86, 4.12], [11.36, 8.22, 3.64], [8.32, 13.73, 14.83], [14.26, 12.86, 0.72], [6.87, 7.98, 10.12], [15.43, 6.36, 10.97], [13.17, 14.0, 8.57], [4.59, 14.53, 14.1], [6.7, 12.65, 6.12], [0.1, 8.8, 7.21], [0.55, 4.82, 8.69], [5.61, 7.58, 2.71], [8.46, 10.53, 2.36], [13.66, 10.79, 5.48], [2.85, 10.92, 5.05], [2.89, 2.6, 12.24], [14.34, 11.07, 13.18], [3.35, 3.98, 2.3], [13.32, 4.5, 8.16], [10.19, 11.17, 8.07], [3.25, 8.36, 9.69], [10.57, 12.15, 14.54], [10.45, 7.92, 7.62], [10.49, 10.0, 11.32], [4.45, 5.07, 8.06], [5.5, 0.51, 3.15], [7.63, 8.59, 14.29], [2.05, 10.9, 7.73], [10.36, 3.66, 6.76], [9.84, 13.76, 9.05], [14.85, 5.53, 2.21], [4.57, 6.08, 14.38], [5.71, 10.09, 5.92], [7.0, 4.54, 7.33], [3.97, 13.51, 7.93], [10.0, 15.06, 6.57], [6.17, 5.43, 10.97], [0.19, 7.03, 14.4], [2.39, 10.37, 11.35], [2.03, 7.12, 4.78], [10.68, 6.03, 11.5], [6.05, 13.77, 10.53], [3.1, 13.68, 4.99], [6.01, 1.16, 15.25], [9.68, 3.68, 10.36]]}}, "density": {"method": "The volume that VASP's r²SCAN+rVV10 gave after the learned potential's quench.", "known_error": "It was about 4% under the measured density in 32 chalcogenide glasses and films.", "g_per_cm3": 5.33}, "thermal_conductivity": {"method": "Calculated by the harmonic theory of Allen and Feldman, in r²SCAN+rVV10 without spin, by our plane-wave PAW DFT code. That relaxed the cell's atoms again at its volume, to 0.003 eV/Å, and found its force constants by perturbation theory, at 300 eV and Γ. They were interpolated to 4×4×4 wavevectors. The long-ranged forces of the Born charges are left out in this cell, and the levels there are smeared by 0.05 eV. A mode's diffusivity sums its couplings to the others by the heat flux, and we gave that sum's delta function a Gaussian's standard deviation of 0.26 meV, which is four spacings of the lower half of the modes. The modes have Bose–Einstein statistics, and the structure is frozen at every temperature. Anharmonicity, the long free paths of sound waves, any electrons' heat and a film's interfaces are left out.", "known_error": "It usually reads low, and it failed its check on changes. For about 35 chalcogenide glasses and films at room temperature, it gave a median of about 0.75 of the measured value, and 0.6 to 1.15 for eight in ten. Most bulk selenides read about 0.7, as did Ge₂Sb₂Te₅, the best-measured film, while one laboratory's films and two Te-rich glasses mostly read high. It followed the changes among bulk Ge–Ga–Se glasses, but among like tellurides it did worse than assuming none. Other temperatures are unchecked, and many such glasses soften or crystallise below 600 K.", "at_300_k_w_per_m_k": 0.122, "along_x_y_and_z_at_300_k_w_per_m_k": [0.125, 0.112, 0.128], "by_temperature_w_per_m_k": {"100 K": 0.116, "150 K": 0.119, "200 K": 0.121, "250 K": 0.121, "300 K": 0.122, "400 K": 0.122, "500 K": 0.122, "600 K": 0.122}, "notes_on_the_results": {"cautions": ["Its response to a field was very uneven, or off by over 10% by the program's estimate, so it was run again without the field."]}}, "run_times": ["r²SCAN+rVV10 relaxation, perturbation theory with a field and Allen–Feldman sums in our DFT code (100 atoms): 3,794 s on 16 vCPUs (AMD EPYC).", "r²SCAN+rVV10 relaxation, perturbation theory and Allen–Feldman sums in our DFT code (100 atoms): 3,012 s on 16 vCPUs (AMD EPYC)."]}